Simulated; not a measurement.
{"formula": "Ba2PdZn3Sn4", "space_group": "P-4m2", "property": "electric field gradients and quadrupole couplings", "method": {"name": "r²SCAN", "program": "our DFT code", "known_error": "In our tests on 74 crystals, 83 quadrupole couplings of various elements lay typically 10% from the measured ones, and within 25% four times in five, though small ones can be far off."}, "notes": ["The gradients are for atoms at rest. Vzz is the tensor's principal value of largest size. A coupling is the size of eQVzz/h, for the isotope's tabulated quadrupole moment Q (Stone, IAEA, INDC(NDS)-0833, 2021). A site's number counts its element's sites in the structure's order.", "Spin–orbit coupling is left out, which can move the gradients at and beside Sn. In our tests it moved some heavy elements' by next to nothing, and Bi's in Bi₂Se₃ by over half.", "The gradient at Pd is what is left of large parts that cancel. In our repeats of gradients over 0.3 × 10²¹ V/m² that passed our other checks, our DFT code's and VASP's sizes differed by over a quarter at 3 of 36 sites of Pd and 12 of 55 of Pt."], "caution": "Some of these results are doubtful; see the notes after them.", "values": {"sites": {"Ba": {"Vzz_1e21_V_per_m2": -2.76, "asymmetry": 0.25, "isotope": "137Ba", "quadrupole_coupling_size_MHz": 15.8, "highest_NQR_line_MHz": 7.97}, "Pd": {"Vzz_1e21_V_per_m2": -0.34, "asymmetry": 0.0, "isotope": "105Pd", "quadrupole_coupling_size_MHz": 5.47, "highest_NQR_line_MHz": 1.64}, "Zn1": {"Vzz_1e21_V_per_m2": -1.47, "asymmetry": 0.0, "Vzz_axis": "along c", "isotope": "67Zn", "quadrupole_coupling_size_MHz": 4.34, "highest_NQR_line_MHz": 1.3}, "Zn2": {"Vzz_1e21_V_per_m2": -1.36, "asymmetry": 0.01, "Vzz_axis": "along c (towards a neighbouring Sn)", "isotope": "67Zn", "quadrupole_coupling_size_MHz": 4.01, "highest_NQR_line_MHz": 1.2}, "Sn1": {"Vzz_1e21_V_per_m2": -20.1, "asymmetry": 0.0}, "Sn2": {"Vzz_1e21_V_per_m2": -17.7, "asymmetry": 0.0}, "Sn3": {"Vzz_1e21_V_per_m2": 4.0, "asymmetry": 0.25}}}, "structure": {"cell": {"a": 4.755, "c": 11.207}, "sites": [["Ba", "2g", 0, 0.5, 0.2427], ["Pd", "1a", 0, 0, 0], ["Zn", "1b", 0.5, 0.5, 0], ["Zn", "2g", 0, 0.5, 0.6371], ["Sn", "1c", 0.5, 0.5, 0.5], ["Sn", "1d", 0, 0, 0.5], ["Sn", "2g", 0, 0.5, 0.8799]], "relaxed_in": "r²SCAN", "starting_structure": "a calculated one from the Alexandria database"}, "ground_state": {"method": "r²SCAN", "program": "our DFT code", "energy_above_hull_meV_per_atom": 51, "magnetic_order": "none"}, "notes_on_the_results": {"notes": ["At Zn2, a coarser mesh of k-points changes the gradient by 5%.", "At Ba, Pd, Sn1, Sn2 and Sn3, a coarser mesh of k-points may change the gradient by up to a quarter, or by 0.04 × 10²¹ V/m² where it is small."]}, "run_times": {"this_property": ["Our DFT code, r²SCAN single point with electric field gradients (10 atoms, 1,568 k-points): 30 s on 16 vCPUs (AMD EPYC).", "Our DFT code, r²SCAN single point with electric field gradients (10 atoms, 726 k-points): 53 s on 4 vCPUs (AMD EPYC).", "Together these used 12 vCPU-minutes."]}}